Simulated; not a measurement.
{"title": "H₂O breaking the last Ge–Ge back bond of (*Ge)Ge(OH)₃, with NH₃ as the proton's relay, on Ge(110), with one H on each top Ge atom (after 2 H₂O)", "sort": "cleavage of the last back bond", "process": "chemical etching, by neutral molecules or atoms in a vacuum, with no ions, light or solvent", "equation": "(*Ge)Ge(OH)₃ + H₂O(g) + NH₃(g) → *GeH + Ge(OH)₄(g) + NH₃(g)", "notation": "A star marks an atom that is bound to the rest of the solid, a dot a dangling bond, and (g) one molecule or atom in the gas.", "surface": "Ge(110), with one H on each top Ge atom. On the reacting Ge atom, OH took the place of H. The surface had already been through (*Ge)(*GeH)₂Ge(OH) + H₂O(g) → (*Ge)(*GeH)Ge(OH)₂ + *GeH₂. Then came (*Ge)(*GeH)Ge(OH)₂ + H₂O(g) → (*Ge)Ge(OH)₃ + *GeH₂. Each earlier step gave the lowest such product that a search found, whatever its barrier.", "molecules": ["H₂O, water", "NH₃, ammonia"], "series": [{"series": "A molecule breaks one of a surface atom's bonds (the etchant: H₂O; the surface: Ge(110), with one H on each top Ge atom; the site: 1; the bond: to *Ge (a back bond); the atom's end groups: (OH)₃; the atom's bonds to the solid: 1; the earlier steps: 2 × H₂O)", "what_changes": "the proton's relay", "here": "NH₃"}, {"series": "A molecule breaks one of a surface atom's bonds (the etchant: H₂O; the proton's relay: NH₃; the atom's end groups: (OH)₃; the atom's bonds to the solid: 1; the earlier steps: 2 × H₂O; the kind of bond: one to the solid)", "what_changes": "the surface and its site", "here": "Ge(110), with one H on each top Ge atom; site 1; (*Ge)Ge(OH)₃; bond to *Ge (a back bond)"}, {"series": "A molecule breaks one of a surface atom's bonds (the etchant: H₂O; the proton's relay: NH₃; the surface: Ge(110), with one H on each top Ge atom; the site: 1; the atom's end groups at first: (OH); the kind of bond: one to the solid; the earlier steps' gas: H₂O)", "what_changes": "the number of earlier steps on that atom, and where an atom has unlike bonds the one that breaks", "here": "2, (*Ge)Ge(OH)₃, bond to *Ge (a back bond)"}], "method": {"slab": "The slab was cut from the bulk crystal, with 5 atomic layers and an H-capped back. The lowest layer and its H are held. For this record DFT relaxed all but the 24 held atoms of the slab's 91 (Ge₆₀H₂₈O₃), in a periodic cell of 12.00 by 11.31 Å at 90° (1.36 nm²) that is 27.5 Å high. The cell's sides and the held atoms' places were set beforehand, with our DFT code, another plane-wave PAW code.", "dft": "Plane-wave PAW DFT in VASP 6.6.1, with a cutoff of 500 eV, a 2×2 mesh of k-points shifted from Γ by 0.5 and 0.5 of a step, Gaussian smearing of 0.01 eV and a dipole correction. Each gas is one molecule in a box, at the same cutoff. The PAW datasets are VASP's Ge_GW, Ge_d, H_GW, N_GW_new and O_GW_new, whose projectors are applied in real space on slabs. Of an element's two, the one with the d shell as valence is for its atoms in the bonds that the search named, those that leave, those bound to N, O or F before the step, and a gas's. Structures were converged on r²SCAN+rVV10's own forces, to 0.045 eV/Å unless a doubt says otherwise, by our optimiser, in which a learned potential only chooses the next point. Each energy is then a single point from a fresh start, with its total moment held at a whole number. Where a closed shell on a slab had orbitals that polarise easily, or a narrow gap, a start with opposed moments was tried too, and a triplet if that won, if the gap was narrow or, in r²SCAN+rVV10, if one atom had filled and empty levels close together. A molecule with a small gap was tried at other total moments. Other methods began from r²SCAN+rVV10's moments, and on a slab kept an open shell's total. The lowest state is given, and that search can miss a lower one. The values in HSE06-D3(BJ), rev-vdW-DF2 and RPBE are such single points on r²SCAN+rVV10's structures, and not those methods' own minima or saddles. RPBE has no dispersion term, so can put a state that dispersion binds, as it does a large adsorbed molecule, far too high. Short launches in RPBE start each run, seed its spins, and print the charges of r²SCAN+rVV10's orbitals, which they then hold still. Their energies and forces, of which VASP can warn, aren't used. HSE06's exact exchange is on VASP's coarser grid (PRECFOCK = Fast), which by an estimate puts about 1% of such cases off by 0.02 to 0.05 eV, or over 10% of a small value.", "search": "Paths were searched with the potential PET-MAD (PET-MAD-S 1.6, learned from r²SCAN without spin), with D3(BJ) added. From 1 choice of reacting atoms it relaxed 211 poses with the bonds half made, tried to climb from 26 of them to saddles, and drove the bonds from 16 other starts, and found 21 paths, repeats included. 6 of the lowest paths were then tried in DFT. The record gives one that runs downhill from the gas if there is one, and otherwise the lowest, preferring those without side reactions. Each saddle has a negative curvature in DFT, and was followed down on both sides. A lower path, or another reaction altogether, may exist. Any barrier between the gas and the path's start wasn't searched for in DFT. Beside those counts, a second search from 24 new starts, with another learned potential, offered DFT two further paths. The path that is given came from it. The lowest product was also sought by a second search, from new starts. Adsorbed forms were then sought again, by 236 relaxations on PET-MAD, this time also keeping those in which a proton passes to a base. DFT relaxed none of the new forms.", "clusters": "A value “on a cluster” is the slab's in HSE06-D3(BJ), plus the named method's less HSE06-D3(BJ)'s on H17Ge5NO4, which is cut from each structure around the reacting atoms, with H on its 9 cut bonds. A gas is its own cluster. Those runs are PySCF's, all-electron and scalar-relativistic (X2C), with density fitting and no counterpoise correction. The functionals are in x2c-TZVPPall with added diffuse functions, and the VV10 and rVV10 terms are evaluated on densities that were converged without them. Whatever the cluster leaves out, such as most of a molecule's binding by dispersion, stays the hybrid's. As a test of the cut, the change from r²SCAN+rVV10 to HSE06-D3(BJ) in the barrier differs by 0.01 eV between cluster and slab, or 1% of that value. In six steps of deposition, ωB97M-V's values on a cluster lay a mean 0.07 eV (6%) from its values on the whole slab in our DFT code, mostly binding more, and 0.19 eV (25%) for one adsorption.", "zero_point_terms": "They are harmonic, from the vibrations of 18 atoms at and around the reacting bonds, with all the others held. DFT's are from central differences of 0.03 Å, which soften the turning of an X–H, so that a free H₂'s or HF's reads up to about 200i cm⁻¹. "}, "known_errors": ["Where 17 saddles from the same search were set against experiments, mostly for small molecules on silicon and metals, r²SCAN+rVV10's energy from the gas was off by 0.38 eV on average (70% of their mean size), and too low in 16. Against seven measured activation energies of eliminations from silanes, halodisilanes and germanes in the gas, r²SCAN+rVV10 with zero-point terms was off by 0.18 eV on average (8%), and missed our mark on the changes between like reactions (0.28 eV off, or about 100% of their mean size). On those molecules ωB97M-V (7%) and CCSD(T) (5%) met our marks. The highest step of one atom's removal didn't predict the measured activation energies of eight whole etches of Si and SiO₂, and missed our mark. Three of those, all by halogens or their atoms, had a stage for which no path to a stable product was found, and the other five were off by 0.8 eV on average (about 80%). These checks, and any counts of repeated searches, are from calculations in our DFT code, another code. The quickest 26 of 28 steps that were searched afresh in both codes had the same sort of outcome, though in one a search found only a part of the path. Their r²SCAN+rVV10 barriers and other energies differed by a mean 0.018 eV (under 2%), and by at most 0.05 eV but for two reaction energies (0.13 and 0.28 eV), whose searches probably found different products. The other 2 weren't compared.", "In a random 44 steps with a whole barrier, a harder search from another seed moved that by a mean 0.04 eV (3%), and lowered no highest saddle by over 0.05 eV, but in two it found only a barrier 0.3 or 0.5 eV (5 or 48%) higher. Of eight with a partial or stray path, it lowered one by 1.05 eV (75% of those barriers' mean). Of 11 with no barrier, it gave a saddle in one. ", "Energies are electronic ones, extrapolated to no smearing, with no zero-point, thermal or entropy terms and no spin–orbit coupling. They hold for this slab and coverage, and the slab's size wasn't varied for this case.", "A lower adsorbed form may still lie nearby. ", "A surface that earlier steps prepared may not be in its lowest form. ", "The earlier steps leave the group in a pit, where its neighbours' new atoms can press on it, and its leaving relieves that strain. "], "reacting_bonds": {"mechanism_searched": "The reacting Ge atom gains OH, and the Ge atom from which it parts gains H. The proton goes by way of NH₃, which takes it and gives up one of its own.", "site_and_mechanism": "by a relay", "bonds_to_form": ["Ge49–O92", "N95–H93", "Ge45–H96"], "bonds_to_break": ["O92–H93", "N95–H96", "Ge49–Ge45"]}, "outcome": "4 saddles were found on the path.", "values": [{"quantity": "barrier", "definition": "The energy of saddle 1 less that of the adsorbed complex. It's the path's largest rise from a minimum to a later saddle. The path itself starts 0.11 eV above the latter, and no barrier between those two was calculated. Each method takes its own largest such value, among the sound states that it calculated, so in RPBE it's from the adsorbed complex to saddle 2; and in ωB97M-V on a cluster it's from the adsorbed complex to saddle 3.", "eV": {"r²SCAN+rVV10": 0.82, "HSE06-D3(BJ)": 0.94, "rev-vdW-DF2": 0.86, "RPBE": 1.27, "ωB97M-V on a cluster": 0.99}, "agreement": "The slab's 3 methods with dispersion span 0.12 eV, or 15% of r²SCAN+rVV10's value.", "zero_point_term_to_add_eV": {"r²SCAN+rVV10": -0.01}}, {"quantity": "saddle's energy from the gas", "definition": "The energy of saddle 1 less that of the reactants apart. It's negative where the saddle lies below the gas's level. Each method takes its own largest such value, among the sound states that it calculated, so in RPBE it's from the reactants apart to saddle 2; and in ωB97M-V on a cluster it's from the reactants apart to saddle 3.", "eV": {"r²SCAN+rVV10": -0.2, "HSE06-D3(BJ)": -0.04, "rev-vdW-DF2": -0.12, "RPBE": 0.82, "ωB97M-V on a cluster": 0.07}, "agreement": "The slab's 3 methods with dispersion agree on the sign, and span 0.16 eV, or 80% of r²SCAN+rVV10's value. RPBE, without dispersion, has the opposite sign to r²SCAN+rVV10. ωB97M-V on a cluster has the opposite sign to r²SCAN+rVV10.", "zero_point_term_to_add_eV": {"r²SCAN+rVV10": 0.19}}, {"quantity": "reverse barrier", "definition": "The energy of saddle 1 less that of intermediate 4. It's the largest such rise on the way back from the path's end. Each method takes its own largest such value, among the sound states that it calculated, so in RPBE it's from intermediate 4 to saddle 2; and in ωB97M-V on a cluster it's from the path's end to saddle 3.", "eV": {"r²SCAN+rVV10": 1.21, "HSE06-D3(BJ)": 1.35, "rev-vdW-DF2": 1.31, "RPBE": 2.23, "ωB97M-V on a cluster": 1.48}, "agreement": "The slab's 3 methods with dispersion span 0.14 eV, or 12% of r²SCAN+rVV10's value.", "zero_point_term_to_add_eV": {"r²SCAN+rVV10": -0.03}}, {"quantity": "largest rise", "definition": "Each method's own largest rise from one state to a later one, between the reactants and the products, among the states that it calculated. In r²SCAN+rVV10 it's from the adsorbed complex to saddle 1.", "eV": {"r²SCAN+rVV10": 0.82, "HSE06-D3(BJ)": 0.94, "rev-vdW-DF2": 0.86, "RPBE": 1.27, "ωB97M-V on a cluster": 0.99}, "agreement": "The slab's 3 methods with dispersion span 0.12 eV, or 15% of r²SCAN+rVV10's value.", "zero_point_term_to_add_eV": {"r²SCAN+rVV10": -0.01}}, {"quantity": "adsorption energy", "definition": "The energy of the adsorbed complex less that of the reactants apart. It's negative where the gas binds, before it reacts. Only places near the reacting sites were searched.", "eV": {"r²SCAN+rVV10": -1.02, "HSE06-D3(BJ)": -0.98, "rev-vdW-DF2": -0.98, "RPBE": -0.45, "ωB97M-V on a cluster": -0.92}, "agreement": "The slab's 3 methods with dispersion agree on the sign, and span 0.04 eV, or 4% of r²SCAN+rVV10's value. RPBE, without dispersion, has the same sign as r²SCAN+rVV10.", "zero_point_term_to_add_eV": {"r²SCAN+rVV10": 0.19}}, {"quantity": "reaction energy", "definition": "The energy of the products apart less that of the reactants apart. It's negative where the step releases energy. The surface after was relaxed from this path's end, and may not be in its lowest form.", "eV": {"r²SCAN+rVV10": -0.74, "HSE06-D3(BJ)": -0.65, "rev-vdW-DF2": -0.68, "RPBE": -1.77, "ωB97M-V on a cluster": -0.81}, "agreement": "The slab's 3 methods with dispersion agree on the sign, and span 0.09 eV, or 12% of r²SCAN+rVV10's value. RPBE, without dispersion, has the same sign as r²SCAN+rVV10.", "zero_point_term_to_add_eV": {"r²SCAN+rVV10": -0.03}}, {"quantity": "reaction energy before anything leaves", "definition": "The energy of the path's end less that of the reactants apart.", "eV": {"r²SCAN+rVV10": -1.35, "HSE06-D3(BJ)": -1.26, "rev-vdW-DF2": -1.24, "RPBE": -1.4, "ωB97M-V on a cluster": -1.41}, "agreement": "The slab's 3 methods with dispersion agree on the sign, and span 0.11 eV, or 8% of r²SCAN+rVV10's value. RPBE, without dispersion, has the same sign as r²SCAN+rVV10.", "zero_point_term_to_add_eV": {"r²SCAN+rVV10": 0.05}}, {"quantity": "desorption energy of what leaves", "definition": "The energy of the products apart less that of the path's end. It includes the surface's relaxation afterwards, and no barrier to it was searched for.", "eV": {"r²SCAN+rVV10": 0.62, "HSE06-D3(BJ)": 0.61, "rev-vdW-DF2": 0.56, "RPBE": -0.36, "ωB97M-V on a cluster": 0.6}, "agreement": "The slab's 3 methods with dispersion agree on the sign, and span 0.06 eV, or 10% of r²SCAN+rVV10's value. RPBE, without dispersion, has the opposite sign to r²SCAN+rVV10.", "zero_point_term_to_add_eV": {"r²SCAN+rVV10": -0.08}}], "rate_constants": {"about": "log₁₀ of rates in s⁻¹ over one saddle at one site, by harmonic transition-state theory. Each takes its method's energies, and r²SCAN+rVV10's quantum vibrations of the atoms that the zero-point terms cover, with those under 50 cm⁻¹ raised to that. The spread is that of the methods with dispersion. It isn't the whole error, since tunnelling, other paths, anharmonic motion and the other atoms' entropy are left out. None is given where a barrier is too low for the theory, or from a molecule that the method binds by under 3kT. They haven't been checked against measurements, and aren't rates of growth or etching.", "tables": [{"of": "From the adsorbed complex over saddle 1. The molecule can desorb instead, so this doesn't rank gases by how readily they react. In RPBE and ωB97M-V on a cluster another of the path's rises is larger, so there the step can be slower than this.", "rates": [{"celsius": 25, "log10_per_second": {"r²SCAN+rVV10": -1.8, "HSE06-D3(BJ)": -3.8, "rev-vdW-DF2": -2.4, "RPBE": -5.0, "ωB97M-V on a cluster": -2.8}, "spread_in_decades": 2.0}, {"celsius": 250, "log10_per_second": {"r²SCAN+rVV10": 4.2, "HSE06-D3(BJ)": 3.1, "rev-vdW-DF2": 3.8, "RPBE": 2.4, "ωB97M-V on a cluster": 3.6}, "spread_in_decades": 1.1}, {"celsius": 600, "log10_per_second": {"r²SCAN+rVV10": 7.4, "HSE06-D3(BJ)": 6.8, "rev-vdW-DF2": 7.2, "RPBE": 6.3, "ωB97M-V on a cluster": 7.1}, "spread_in_decades": 0.6}]}, {"of": "Backwards from intermediate 4 over saddle 1. The molecule can desorb instead, so this doesn't rank gases by how readily they react. In ωB97M-V on a cluster another of the path's rises is larger, so there the step can be slower than this.", "rates": [{"celsius": 25, "log10_per_second": {"r²SCAN+rVV10": -7.9, "HSE06-D3(BJ)": -10.2, "rev-vdW-DF2": -9.5, "RPBE": null, "ωB97M-V on a cluster": -9.5}, "spread_in_decades": 2.3}, {"celsius": 250, "log10_per_second": {"r²SCAN+rVV10": 0.9, "HSE06-D3(BJ)": -0.4, "rev-vdW-DF2": -0.1, "RPBE": null, "ωB97M-V on a cluster": 0.0}, "spread_in_decades": 1.3}, {"celsius": 600, "log10_per_second": {"r²SCAN+rVV10": 5.6, "HSE06-D3(BJ)": 4.8, "rev-vdW-DF2": 5.1, "RPBE": null, "ωB97M-V on a cluster": 5.1}, "spread_in_decades": 0.8}]}]}, "notes": ["Where two minima follow each other on the path, the saddle between them wasn't located. They can differ in conformation or in bonding.", "A separate search over sites and conformers found no product of this equation alone that lies more than 0.05 eV below this path's."], "states": {"about": "All of these are r²SCAN+rVV10's, unless a key names another method. An atom's number is its place in the cell, and a bonded neighbour is any atom within about 1.3 times the sum of the covalent radii, which at a saddle can be a mere contact. Energies count from the surface before the step, with any arriving gas far away. An imaginary wavenumber is from DFT's curvature along a direction that the optimiser's model gave, so its size is roughly a lower limit. Stiff vibrations are the harmonic ones above 1300 cm⁻¹, of the atoms around the reacting bonds alone. A slab's gap and edges are those of the whole thin slab at its k-points, surface states and underside included, so they aren't the material's own. Those points omit Γ, so they can overstate even the slab's gap, and serve only to compare states. Where a molecule has no bound empty level, its LUMO is a state of its box. The dipole is the whole cell's, and is positive where its positive end is on top. Bader's charges are left out where their basins were doubtful, and on a slab with covalent bonds between like atoms, where their signs can mislead. Hirshfeld's are on another scale, and are usually several times smaller. ", "in_order": [{"state": "the surface before the step", "is": "a minimum", "lengths_Å": {"Ge49–Ge45": 2.56}, "stiff_vibrations_per_cm": [3721, 3752, 3773], "bonded_neighbours_Å": {"Ge45": "Ge39 2.45, Ge37 2.46, Ge49 2.56, Ge28 2.56", "Ge49": "O86 1.79, O84 1.80, O89 1.80, Ge45 2.56"}, "hirshfeld_charges_e": {"Ge45": 0.03, "Ge49": 0.44}, "gap_eV": {"r²SCAN+rVV10": 1.72, "HSE06-D3(BJ)": 2.11}, "band_edges_from_the_vacuum_eV": {"r²SCAN+rVV10": {"highest_filled": -4.88, "lowest_empty": -3.16}, "HSE06-D3(BJ)": {"highest_filled": -5.07, "lowest_empty": -2.96}}, "dipole_e_Å": 0.04}, {"state": "the first arriving gas", "is": "a molecule of H₂O", "lengths_Å": {"O92–H93": 0.96}, "stiff_vibrations_per_cm": [1629, 3778, 3882], "bonded_neighbours_Å": {"O92": "H93 0.96, H94 0.96", "H93": "O92 0.96"}, "hirshfeld_charges_e": {"O92": -0.31, "H93": 0.15}, "homo_lumo_gap_eV": {"r²SCAN+rVV10": 7.19, "HSE06-D3(BJ)": 7.95}}, {"state": "the second arriving gas", "is": "a molecule of NH₃", "lengths_Å": {"N95–H96": 1.01}, "stiff_vibrations_per_cm": [1663, 1665, 3449, 3570, 3574], "bonded_neighbours_Å": {"N95": "H97 1.01, H96 1.01, H98 1.01", "H96": "N95 1.01"}, "hirshfeld_charges_e": {"N95": -0.3, "H96": 0.1}, "homo_lumo_gap_eV": {"r²SCAN+rVV10": 6.21, "HSE06-D3(BJ)": 6.75}}, {"state": "the adsorbed complex", "is": "a minimum off the path, the lowest that was found with the gas whole, which may lie at another site", "energy_eV": -1.02, "lengths_Å": {"N95–H93": 1.72, "O92–H93": 1.01, "N95–H96": 1.02, "O92–H91": 1.82, "O92–H85": 1.91}, "bonded_neighbours_Å": {"H85": "O84 0.98", "H91": "O89 0.98", "O92": "H94 0.96, H93 1.01", "H93": "O92 1.01", "N95": "H97 1.01, H98 1.02, H96 1.02", "H96": "N95 1.02"}, "hirshfeld_charges_e": {"H85": 0.1, "H91": 0.1, "O92": -0.24, "H93": 0.1, "N95": -0.21, "H96": 0.1}, "gap_eV": {"r²SCAN+rVV10": 1.78, "HSE06-D3(BJ)": 2.17}, "dipole_e_Å": 0.57}, {"state": "the path's start", "is": "a minimum", "energy_eV": -0.91, "lengths_Å": {"Ge49–O92": 3.73, "N95–H93": 1.75, "Ge45–H96": 5.57, "O92–H93": 1.0, "N95–H96": 1.02, "Ge49–Ge45": 2.53}}, {"state": "saddle 1", "is": "a saddle", "energy_eV": -0.2, "lengths_Å": {"Ge49–O92": 2.5, "N95–H93": 1.76, "Ge45–H96": 5.74, "O92–H93": 1.0, "N95–H96": 1.02, "Ge49–Ge45": 2.58}, "angles_deg": {"H93–O92–Ge49": 116, "Ge45–Ge49–O92": 147, "O92–H93–N95": 170, "H96–N95–H93": 91, "N95–H96–Ge45": 125, "Ge49–Ge45–H96": 31}, "bonded_neighbours_Å": {"Ge45": "Ge37 2.44, Ge39 2.45, Ge28 2.57, Ge49 2.58", "Ge49": "O86 1.79, O84 1.80, O89 1.83, Ge45 2.58", "O92": "H94 0.96, H93 1.00", "H93": "O92 1.00", "N95": "H97 1.01, H98 1.01, H96 1.02", "H96": "N95 1.02"}, "hirshfeld_charges_e": {"Ge45": 0.01, "Ge49": 0.46, "O92": -0.26, "H93": 0.1, "N95": -0.23, "H96": 0.1}, "gap_eV": {"r²SCAN+rVV10": 1.68, "HSE06-D3(BJ)": 2.07}, "dipole_e_Å": 0.27}, {"state": "intermediate 1", "is": "a minimum", "energy_eV": -0.33, "lengths_Å": {"Ge49–O92": 2.0, "N95–H93": 1.53, "Ge45–H96": 5.49, "O92–H93": 1.06, "N95–H96": 1.02, "Ge49–Ge45": 2.63}}, {"state": "saddle 2", "is": "a saddle", "energy_eV": -0.31, "lengths_Å": {"Ge49–O92": 1.92, "N95–H93": 1.27, "Ge45–H96": 5.29, "O92–H93": 1.21, "N95–H96": 1.03, "Ge49–Ge45": 2.65}, "angles_deg": {"H93–O92–Ge49": 123, "Ge45–Ge49–O92": 140, "O92–H93–N95": 166, "H96–N95–H93": 98, "N95–H96–Ge45": 114, "Ge49–Ge45–H96": 33}, "imaginary_wavenumber_per_cm": 307, "bonded_neighbours_Å": {"Ge45": "Ge37 2.45, Ge39 2.46, Ge28 2.58, Ge49 2.65", "Ge49": "O84 1.81, O86 1.85, O89 1.87, O92 1.92, Ge45 2.65", "O92": "H94 0.96, H93 1.21, Ge49 1.92", "H93": "O92 1.21, N95 1.27", "N95": "H97 1.01, H98 1.02, H96 1.03, H93 1.27", "H96": "N95 1.03"}, "hirshfeld_charges_e": {"Ge45": 0.01, "Ge49": 0.45, "O92": -0.23, "H93": 0.1, "N95": -0.13, "H96": 0.12}, "gap_eV": {"r²SCAN+rVV10": 1.65, "HSE06-D3(BJ)": 2.04}, "dipole_e_Å": 0.69}, {"state": "intermediate 2", "is": "a minimum", "energy_eV": -0.35, "lengths_Å": {"Ge49–O92": 1.86, "N95–H93": 1.07, "Ge45–H96": 4.91, "O92–H93": 1.58, "N95–H96": 1.07, "Ge49–Ge45": 2.66}}, {"state": "saddle 3", "is": "a saddle", "energy_eV": -0.23, "lengths_Å": {"Ge49–O92": 1.83, "N95–H93": 1.07, "Ge45–H96": 5.03, "O92–H93": 1.59, "N95–H96": 1.04, "Ge49–Ge45": 3.14}, "angles_deg": {"H93–O92–Ge49": 119, "Ge45–Ge49–O92": 132, "O92–H93–N95": 153, "H96–N95–H93": 100, "N95–H96–Ge45": 125, "Ge49–Ge45–H96": 37}, "bonded_neighbours_Å": {"Ge45": "Ge37 2.47, Ge39 2.48, Ge28 2.58", "Ge49": "O84 1.78, O86 1.79, O89 1.82, O92 1.83", "O92": "H94 0.96, Ge49 1.83", "H93": "N95 1.07", "N95": "H97 1.01, H98 1.02, H96 1.04, H93 1.07", "H96": "N95 1.04"}, "hirshfeld_charges_e": {"Ge45": -0.03, "Ge49": 0.54, "O92": -0.28, "H93": 0.12, "N95": -0.07, "H96": 0.12}, "gap_eV": {"r²SCAN+rVV10": 1.52, "HSE06-D3(BJ)": 1.92}, "dipole_e_Å": 0.88}, {"state": "intermediate 3", "is": "a minimum", "energy_eV": -0.88, "lengths_Å": {"Ge49–O92": 1.78, "N95–H93": 1.03, "Ge45–H96": 5.15, "O92–H93": 1.94, "N95–H96": 1.05, "Ge49–Ge45": 4.87}}, {"state": "intermediate 4", "is": "a minimum", "energy_eV": -1.41, "lengths_Å": {"Ge49–O92": 1.76, "N95–H93": 1.02, "Ge45–H96": 2.3, "O92–H93": 2.34, "N95–H96": 1.06, "Ge49–Ge45": 6.22}, "bonded_neighbours_Å": {"Ge45": "Ge28 2.47, Ge39 2.47, Ge37 2.48", "Ge49": "O84 1.75, O86 1.75, O92 1.76, O89 1.77", "O92": "H94 0.96, Ge49 1.76", "H93": "N95 1.02", "N95": "H97 1.02, H93 1.02, H98 1.04, H96 1.06", "H96": "N95 1.06"}, "hirshfeld_charges_e": {"Ge45": -0.08, "Ge49": 0.63, "O92": -0.29, "H93": 0.13, "N95": -0.07, "H96": 0.09}, "gap_eV": {"r²SCAN+rVV10": 2.06, "HSE06-D3(BJ)": 2.4}, "dipole_e_Å": 0.57}, {"state": "saddle 4", "is": "a saddle", "energy_eV": -1.0, "lengths_Å": {"Ge49–O92": 1.76, "N95–H93": 1.02, "Ge45–H96": 1.71, "O92–H93": 2.34, "N95–H96": 1.53, "Ge49–Ge45": 6.27}, "angles_deg": {"H93–O92–Ge49": 109, "Ge45–Ge49–O92": 62, "O92–H93–N95": 133, "H96–N95–H93": 112, "N95–H96–Ge45": 160, "Ge49–Ge45–H96": 33}, "imaginary_wavenumber_per_cm": 720, "bonded_neighbours_Å": {"Ge45": "H96 1.71, Ge39 2.45, Ge37 2.45, Ge28 2.46", "Ge49": "O86 1.75, O84 1.76, O92 1.76, O89 1.76", "O92": "H94 0.96, Ge49 1.76", "H93": "N95 1.02", "N95": "H97 1.02, H93 1.02, H98 1.02", "H96": "Ge45 1.71"}, "hirshfeld_charges_e": {"Ge45": -0.01, "Ge49": 0.63, "O92": -0.29, "H93": 0.1, "N95": -0.17, "H96": 0.0}, "gap_eV": {"r²SCAN+rVV10": 2.14, "HSE06-D3(BJ)": 2.48}, "dipole_e_Å": 0.2}, {"state": "the path's end", "is": "a minimum", "energy_eV": -1.35, "lengths_Å": {"Ge49–O92": 1.76, "N95–H93": 1.02, "Ge45–H96": 1.53, "O92–H93": 2.29, "N95–H96": 2.71, "Ge49–Ge45": 6.73}, "bonded_neighbours_Å": {"Ge45": "H96 1.53, Ge28 2.43, Ge39 2.44, Ge37 2.44", "Ge49": "O86 1.75, O89 1.76, O92 1.76, O84 1.76", "O92": "H94 0.96, Ge49 1.76", "H93": "N95 1.02", "N95": "H97 1.02, H98 1.02, H93 1.02", "H96": "Ge45 1.53"}, "hirshfeld_charges_e": {"Ge45": 0.06, "Ge49": 0.63, "O92": -0.29, "H93": 0.08, "N95": -0.27, "H96": -0.06}, "gap_eV": {"r²SCAN+rVV10": 2.17, "HSE06-D3(BJ)": 2.52}, "dipole_e_Å": 0.0}, {"state": "the surface after the step", "is": "a minimum", "lengths_Å": {"Ge45–H96": 1.54}, "stiff_vibrations_per_cm": [2065], "bonded_neighbours_Å": {"Ge45": "H96 1.54, Ge39 2.44, Ge37 2.44, Ge28 2.44", "H96": "Ge45 1.54"}, "hirshfeld_charges_e": {"Ge45": 0.05, "H96": -0.06}, "gap_eV": {"r²SCAN+rVV10": 2.18, "HSE06-D3(BJ)": 2.52}, "band_edges_from_the_vacuum_eV": {"r²SCAN+rVV10": {"highest_filled": -5.01, "lowest_empty": -2.83}, "HSE06-D3(BJ)": {"highest_filled": -5.19, "lowest_empty": -2.67}}, "dipole_e_Å": -0.02}, {"state": "the first leaving gas", "is": "a molecule of GeH₄O₄", "lengths_Å": {"Ge49–O92": 1.76}, "stiff_vibrations_per_cm": [3805, 3809, 3810, 3812], "bonded_neighbours_Å": {"Ge49": "O84 1.76, O89 1.76, O92 1.76, O86 1.76", "O92": "H94 0.96, Ge49 1.76"}, "hirshfeld_charges_e": {"Ge49": 0.63, "O92": -0.32}, "homo_lumo_gap_eV": {"r²SCAN+rVV10": 6.62, "HSE06-D3(BJ)": 7.59}}, {"state": "the second leaving gas", "is": "a molecule of NH₃", "lengths_Å": {"N95–H93": 1.01}, "stiff_vibrations_per_cm": [1661, 1665, 3448, 3570, 3572], "bonded_neighbours_Å": {"H93": "N95 1.01", "N95": "H98 1.01, H97 1.01, H93 1.01"}, "hirshfeld_charges_e": {"H93": 0.1, "N95": -0.3}, "homo_lumo_gap_eV": {"r²SCAN+rVV10": 6.21, "HSE06-D3(BJ)": 6.75}}]}, "structures": {"about": "Positions in Å of the reacting groups and the atoms that hold them, with the vacuum along +z. The minima and saddles are r²SCAN+rVV10's. The slab is periodic in its plane, so two bonded atoms may be printed a cell apart.", "the path's start": "Ge28 6.00 1.39 11.40; Ge37 3.96 -1.52 13.25; Ge39 8.05 -1.50 13.30; Ge45 5.99 -0.18 13.41; Ge49 6.09 0.08 15.93; O84 5.90 -1.53 16.71; H85 5.28 -1.43 17.44; O86 7.75 0.47 16.31; H88 7.89 0.70 17.28; O89 5.06 1.02 17.08; H91 4.12 0.83 16.95; O92 8.12 1.28 18.82; H93 7.52 2.08 18.88; H94 9.01 1.60 18.97; N95 6.20 3.23 18.78; H96 5.60 2.65 18.20; H97 5.70 3.43 19.64; H98 6.33 4.11 18.30", "saddle 1": "Ge28 5.99 1.38 11.43; Ge37 3.96 -1.50 13.25; Ge39 8.03 -1.49 13.30; Ge45 5.98 -0.16 13.50; Ge49 5.97 0.02 16.07; O84 6.13 -1.52 16.99; H85 5.29 -1.66 17.46; O86 7.71 0.44 16.20; H88 7.98 0.23 17.11; O89 4.31 0.41 16.71; H91 3.71 -0.25 16.31; O92 6.22 1.49 18.08; H93 5.37 1.84 18.46; H94 6.74 2.26 17.82; N95 3.74 2.26 18.96; H96 3.35 1.60 18.28; H97 3.41 1.99 19.88; H98 3.36 3.17 18.75", "saddle 2": "Ge28 6.00 1.36 11.45; Ge37 3.99 -1.47 13.28; Ge39 8.00 -1.46 13.35; Ge45 5.98 -0.07 13.60; Ge49 6.04 0.09 16.24; O84 6.14 -1.50 17.10; H85 5.27 -1.70 17.45; O86 7.89 0.17 16.17; H88 8.21 -0.55 16.73; O89 4.22 0.28 16.61; H91 3.74 -0.45 16.22; O92 6.18 1.41 17.63; H93 5.21 1.96 18.11; H94 7.04 1.84 17.62; N95 4.05 2.28 18.51; H96 3.52 1.56 17.99; H97 3.89 2.17 19.50; H98 3.74 3.20 18.21", "saddle 3": "Ge28 6.00 1.32 11.45; Ge37 4.07 -1.41 13.25; Ge39 7.93 -1.40 13.29; Ge45 5.99 0.08 13.71; Ge49 6.06 0.09 16.85; O84 6.13 -1.50 17.66; H85 5.24 -1.88 17.73; O86 7.82 0.23 16.55; H88 8.17 -0.67 16.51; O89 4.24 0.25 16.76; H91 3.86 -0.47 16.24; O92 6.06 1.46 18.06; H93 4.68 2.15 18.44; H94 6.97 1.78 18.15; N95 3.62 2.23 18.41; H96 3.39 1.41 17.80; H97 3.19 2.15 19.33; H98 3.32 3.09 17.93", "saddle 4": "Ge28 5.99 1.39 11.32; Ge37 4.06 -1.42 13.20; Ge39 7.95 -1.40 13.17; Ge45 6.00 0.06 13.39; Ge49 8.08 -1.51 19.09; O84 9.51 -2.45 18.67; H85 9.58 -2.62 17.73; O86 8.05 -1.48 20.85; H88 8.92 -1.67 21.21; O89 8.11 0.10 18.37; H91 8.91 0.25 17.86; O92 6.52 -2.15 18.58; H93 5.70 -0.88 16.79; H94 6.19 -2.81 19.21; N95 5.72 0.12 16.58; H96 5.92 0.37 15.08; H97 4.82 0.51 16.84; H98 6.45 0.52 17.16", "the path's end": "Ge28 6.00 1.39 11.22; Ge37 4.01 -1.43 13.26; Ge39 7.99 -1.42 13.24; Ge45 6.00 -0.02 13.20; Ge49 8.52 -1.53 19.25; O84 10.00 -2.30 18.67; H85 10.06 -2.32 17.71; O86 8.68 -1.50 21.00; H88 9.60 -1.54 21.27; O89 8.30 0.05 18.52; H91 9.09 0.33 18.04; O92 7.01 -2.37 18.93; H93 5.77 -1.16 17.43; H94 6.80 -2.97 19.65; N95 5.82 -0.44 16.71; H96 6.02 0.94 14.39; H97 4.93 0.06 16.73; H98 6.53 0.21 17.04"}, "run_times": ["relaxations with the learned potential PET-MAD and D3(BJ), 2 runs (85 to 91 atoms): 67 to 240 s each on 8 vCPUs (AMD EPYC, Intel Xeon).", "search for the lowest product with the learned potential PET-MAD and D3(BJ), 4 runs (88 to 98 atoms): 132 to 372 s each on 16 vCPUs (AMD EPYC, Intel Xeon).", "search for the step's paths with the learned potential PET-MAD and D3(BJ) (98 atoms): 10,150 s on 16 vCPUs (AMD EPYC).", "starts for a second search with the learned potential PET-MAD and D3(BJ) (98 atoms): 510 s on 8 vCPUs (AMD EPYC).", "searches for saddles and their ends with a learned potential, and not DFT (98 atoms): 217 s on one shared H100.", "single points on a second search's paths with the learned potential PET-MAD and D3(BJ) (98 atoms): 474 s on 4 vCPUs (AMD EPYC).", "first guesses at the step's saddles with the learned potential PET-MAD and D3(BJ) (94 atoms): 189 s on 16 vCPUs (Intel Xeon).", "relaxations with a learned potential, and not DFT (85 atoms): 14 s on one shared H100.", "checks of the proposed structures with the learned potential PET-MAD and D3(BJ) (94 atoms): 67 s on 8 vCPUs (Intel Xeon).", "search for adsorbed complexes with the learned potential PET-MAD and D3(BJ), 2 runs (98 atoms): 605 to 623 s each on 16 vCPUs (Intel Xeon).", "single points of a molecule or a capped cluster in HSE06-D3(BJ), ωB97M-V, r²SCAN+rVV10, in a triple-zeta basis, in PySCF, 8 runs (20 to 27 atoms): 158 to 336 s each on 16 vCPUs (AMD EPYC, Intel Xeon).", "single points of a molecule or a capped cluster in HSE06-D3(BJ), ωB97M-V, r²SCAN+rVV10, in a triple-zeta basis, in PySCF, 5 runs (3 to 14 atoms): 11 to 99 s each on 8 vCPUs (AMD EPYC, Intel Xeon)."]}